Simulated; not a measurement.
{"series": "Selective deposition: Ru(acac)₂(CO)₂ [bis(acetylacetonato)dicarbonylruthenium] on a layer of each inhibitor on amorphous Si₃N₄ with 4.3 NH₂ and 4.3 NH per nm²", "what_changes": "the inhibitor", "about": "These values are gathered from the members' own records, and the series may have further members that aren't given here. A pair of members is compared in the methods that have both. The methods disagree on it if two put it in opposite orders, each by more than any stated margin, and it's otherwise too close to tell if one is within that margin. Signs are counted likewise. A percentage is null where the mean size is within the margin. Agreement between methods doesn't show that they're right.", "quantities": [{"quantity": "the whole precursor's adsorption energy on the full layer, in eV", "methods_and_checks": ["Plane-wave PAW DFT on slabs in the DFT code. Learned potentials proposed the structures, r²SCAN+rVV10 converged them, and any other method is a single point on those. Energies have no zero-point terms. Each member has the fastest of its searched reactions, by transition-state theory at 250 °C and 10 Pa, so the sort can change along the series. A product can fall back until its by-product leaves, or until a further step uses it up, which is assumed to take a second. An H atom that splits off an arriving molecule on a metal is assumed not to return. The layer is one packing in a small periodic cell, on an ideal slab, and a missing molecule repeats in every cell. A real layer has a range of gaps, and boundaries and dirt, and can spread aside to make room. A co-reactant can also change it, as by hydrolysing a silane's remaining ligands. So these numbers don't say whether a real film grows. No barrier in a layer has been checked against a measurement. Forty cases on layers were searched again, from another seed and with twice the effort. In r²SCAN+rVV10, 76 bound states moved by 0.06 eV on average (5% of the binding), and three were lower by 0.2 to 0.9 eV. 126 reactions' tops moved by 0.15 eV (13% of their mean distance from the gas's level): 12 were lower by 0.2 to 1.3 eV, and 14 higher by 0.2 to 1.0. So the fastest rate at 250 °C moved over a hundredfold on 17 of 75 faces. Both searches share their potentials and their rules for sites, and can miss the same path. These are calculated steps on ideal slabs, and no forecast of whether or where a film grows, even where the methods agree. A rule that we built on such steps called 22 of 50 published cases of selective deposition rightly (44%), where always saying “no selectivity” gets 25."], "members": [{"member": "AcOH [acetic acid]", "r²SCAN+rVV10": -0.9, "rev-vdW-DF2": -0.8, "optB88-vdW": -1.13, "HSE06-D3(BJ)": -0.92, "ωB97M-V": -0.96}, {"member": "Hacac [acetylacetone (enol)]", "r²SCAN+rVV10": -0.9, "rev-vdW-DF2": -0.8, "optB88-vdW": -1.17, "HSE06-D3(BJ)": -0.89, "ωB97M-V": -0.96}], "agreement": {"margin": 0.1, "all methods": {"on_each_member's_sign": {"agree": 2, "disagree": 0}, "on_each_pair's_order": {"agree": 0, "disagree": 0, "too_close_to_tell": 1}}, "rev-vdW-DF2 against r²SCAN+rVV10": {"on_each_member's_sign": {"agree": 2, "disagree": 0}, "on_each_pair's_order": {"agree": 0, "disagree": 0, "too_close_to_tell": 1}, "mean_difference": 0.1, "mean_absolute_difference_as_percent_of_the_mean_size": 11.1, "mean_absolute_difference_in_changes_between_members_as_percent_of_their_mean_size": null}, "optB88-vdW against r²SCAN+rVV10": {"on_each_member's_sign": {"agree": 2, "disagree": 0}, "on_each_pair's_order": {"agree": 0, "disagree": 0, "too_close_to_tell": 1}, "mean_difference": -0.25, "mean_absolute_difference_as_percent_of_the_mean_size": 27.8, "mean_absolute_difference_in_changes_between_members_as_percent_of_their_mean_size": null}, "HSE06-D3(BJ) against r²SCAN+rVV10": {"on_each_member's_sign": {"agree": 2, "disagree": 0}, "on_each_pair's_order": {"agree": 0, "disagree": 0, "too_close_to_tell": 1}, "mean_difference": -0.005, "mean_absolute_difference_as_percent_of_the_mean_size": 1.7, "mean_absolute_difference_in_changes_between_members_as_percent_of_their_mean_size": null}, "ωB97M-V against r²SCAN+rVV10": {"on_each_member's_sign": {"agree": 2, "disagree": 0}, "on_each_pair's_order": {"agree": 0, "disagree": 0, "too_close_to_tell": 1}, "mean_difference": -0.06, "mean_absolute_difference_as_percent_of_the_mean_size": 6.7, "mean_absolute_difference_in_changes_between_members_as_percent_of_their_mean_size": null}}}, {"quantity": "the energy of the fastest reaction's top on the full layer, from the reactants, in eV", "methods_and_checks": ["Plane-wave PAW DFT on slabs in the DFT code. Learned potentials proposed the structures, r²SCAN+rVV10 converged them, and any other method is a single point on those. Energies have no zero-point terms. Each member has the fastest of its searched reactions, by transition-state theory at 250 °C and 10 Pa, so the sort can change along the series. A product can fall back until its by-product leaves, or until a further step uses it up, which is assumed to take a second. An H atom that splits off an arriving molecule on a metal is assumed not to return. The layer is one packing in a small periodic cell, on an ideal slab, and a missing molecule repeats in every cell. A real layer has a range of gaps, and boundaries and dirt, and can spread aside to make room. A co-reactant can also change it, as by hydrolysing a silane's remaining ligands. So these numbers don't say whether a real film grows. No barrier in a layer has been checked against a measurement. Forty cases on layers were searched again, from another seed and with twice the effort. In r²SCAN+rVV10, 76 bound states moved by 0.06 eV on average (5% of the binding), and three were lower by 0.2 to 0.9 eV. 126 reactions' tops moved by 0.15 eV (13% of their mean distance from the gas's level): 12 were lower by 0.2 to 1.3 eV, and 14 higher by 0.2 to 1.0. So the fastest rate at 250 °C moved over a hundredfold on 17 of 75 faces. Both searches share their potentials and their rules for sites, and can miss the same path. These are calculated steps on ideal slabs, and no forecast of whether or where a film grows, even where the methods agree. A rule that we built on such steps called 22 of 50 published cases of selective deposition rightly (44%), where always saying “no selectivity” gets 25."], "members": [{"member": "AcOH [acetic acid]", "note": "[C₂H₃O₂]* + Ru(acac)₂(CO)₂ → [C₂H₃O₂]Ru(acac)₂(CO)* + CO, where the inhibitor's group is in square brackets. Its top is a constrained structure, and no saddle. The path was still rising at its top, so the true one may be higher, unless that rise was only the springs' strain.", "r²SCAN+rVV10": 1.35, "rev-vdW-DF2": 1.58, "optB88-vdW": 0.99, "HSE06-D3(BJ)": 1.28, "ωB97M-V": 0.75}, {"member": "Hacac [acetylacetone (enol)]", "note": "[C₅H₇O₂]* + Ru(acac)₂(CO)₂ → [C₅H₇O₂]Ru(acac)₂(CO)* + CO, where the inhibitor's group is in square brackets.", "r²SCAN+rVV10": 1.34, "rev-vdW-DF2": 1.41, "optB88-vdW": 1.0, "HSE06-D3(BJ)": 1.03, "ωB97M-V": 0.81}], "agreement": {"margin": 0.1, "all methods": {"on_each_member's_sign": {"agree": 2, "disagree": 0}, "on_each_pair's_order": {"agree": 0, "disagree": 0, "too_close_to_tell": 1}}, "rev-vdW-DF2 against r²SCAN+rVV10": {"on_each_member's_sign": {"agree": 2, "disagree": 0}, "on_each_pair's_order": {"agree": 0, "disagree": 0, "too_close_to_tell": 1}, "mean_difference": 0.15, "mean_absolute_difference_as_percent_of_the_mean_size": 11.2, "mean_absolute_difference_in_changes_between_members_as_percent_of_their_mean_size": null}, "optB88-vdW against r²SCAN+rVV10": {"on_each_member's_sign": {"agree": 2, "disagree": 0}, "on_each_pair's_order": {"agree": 0, "disagree": 0, "too_close_to_tell": 1}, "mean_difference": -0.35, "mean_absolute_difference_as_percent_of_the_mean_size": 26.0, "mean_absolute_difference_in_changes_between_members_as_percent_of_their_mean_size": null}, "HSE06-D3(BJ) against r²SCAN+rVV10": {"on_each_member's_sign": {"agree": 2, "disagree": 0}, "on_each_pair's_order": {"agree": 0, "disagree": 0, "too_close_to_tell": 1}, "mean_difference": -0.19, "mean_absolute_difference_as_percent_of_the_mean_size": 14.1, "mean_absolute_difference_in_changes_between_members_as_percent_of_their_mean_size": null}, "ωB97M-V against r²SCAN+rVV10": {"on_each_member's_sign": {"agree": 2, "disagree": 0}, "on_each_pair's_order": {"agree": 0, "disagree": 0, "too_close_to_tell": 1}, "mean_difference": -0.565, "mean_absolute_difference_as_percent_of_the_mean_size": 42.0, "mean_absolute_difference_in_changes_between_members_as_percent_of_their_mean_size": null}}}, {"quantity": "the whole precursor's adsorption energy on the layer with one molecule missing, in eV", "methods_and_checks": ["Plane-wave PAW DFT on slabs in the DFT code. Learned potentials proposed the structures, r²SCAN+rVV10 converged them, and any other method is a single point on those. Energies have no zero-point terms. Each member has the fastest of its searched reactions, by transition-state theory at 250 °C and 10 Pa, so the sort can change along the series. A product can fall back until its by-product leaves, or until a further step uses it up, which is assumed to take a second. An H atom that splits off an arriving molecule on a metal is assumed not to return. The layer is one packing in a small periodic cell, on an ideal slab, and a missing molecule repeats in every cell. A real layer has a range of gaps, and boundaries and dirt, and can spread aside to make room. A co-reactant can also change it, as by hydrolysing a silane's remaining ligands. So these numbers don't say whether a real film grows. No barrier in a layer has been checked against a measurement. Forty cases on layers were searched again, from another seed and with twice the effort. In r²SCAN+rVV10, 76 bound states moved by 0.06 eV on average (5% of the binding), and three were lower by 0.2 to 0.9 eV. 126 reactions' tops moved by 0.15 eV (13% of their mean distance from the gas's level): 12 were lower by 0.2 to 1.3 eV, and 14 higher by 0.2 to 1.0. So the fastest rate at 250 °C moved over a hundredfold on 17 of 75 faces. Both searches share their potentials and their rules for sites, and can miss the same path. These are calculated steps on ideal slabs, and no forecast of whether or where a film grows, even where the methods agree. A rule that we built on such steps called 22 of 50 published cases of selective deposition rightly (44%), where always saying “no selectivity” gets 25."], "members": [{"member": "AcOH [acetic acid]", "r²SCAN+rVV10": -1.01, "rev-vdW-DF2": -0.78, "optB88-vdW": -1.27, "HSE06-D3(BJ)": -0.98}, {"member": "Hacac [acetylacetone (enol)]", "r²SCAN+rVV10": -0.87, "rev-vdW-DF2": -0.74, "optB88-vdW": -1.18, "HSE06-D3(BJ)": -0.81, "ωB97M-V": -1.0}], "agreement": {"margin": 0.1, "all methods": {"on_each_member's_sign": {"agree": 2, "disagree": 0}, "on_each_pair's_order": {"agree": 0, "disagree": 0, "too_close_to_tell": 1}}, "rev-vdW-DF2 against r²SCAN+rVV10": {"on_each_member's_sign": {"agree": 2, "disagree": 0}, "on_each_pair's_order": {"agree": 0, "disagree": 0, "too_close_to_tell": 1}, "mean_difference": 0.18, "mean_absolute_difference_as_percent_of_the_mean_size": 19.1, "mean_absolute_difference_in_changes_between_members_as_percent_of_their_mean_size": 71.4}, "optB88-vdW against r²SCAN+rVV10": {"on_each_member's_sign": {"agree": 2, "disagree": 0}, "on_each_pair's_order": {"agree": 0, "disagree": 0, "too_close_to_tell": 1}, "mean_difference": -0.285, "mean_absolute_difference_as_percent_of_the_mean_size": 30.3, "mean_absolute_difference_in_changes_between_members_as_percent_of_their_mean_size": 35.7}, "HSE06-D3(BJ) against r²SCAN+rVV10": {"on_each_member's_sign": {"agree": 2, "disagree": 0}, "on_each_pair's_order": {"agree": 1, "disagree": 0}, "mean_difference": 0.045, "mean_absolute_difference_as_percent_of_the_mean_size": 4.8, "mean_absolute_difference_in_changes_between_members_as_percent_of_their_mean_size": 21.4}}}, {"quantity": "the energy of the fastest reaction's top on the layer with one molecule missing, from the reactants, in eV", "methods_and_checks": ["Plane-wave PAW DFT on slabs in the DFT code. Learned potentials proposed the structures, r²SCAN+rVV10 converged them, and any other method is a single point on those. Energies have no zero-point terms. Each member has the fastest of its searched reactions, by transition-state theory at 250 °C and 10 Pa, so the sort can change along the series. A product can fall back until its by-product leaves, or until a further step uses it up, which is assumed to take a second. An H atom that splits off an arriving molecule on a metal is assumed not to return. The layer is one packing in a small periodic cell, on an ideal slab, and a missing molecule repeats in every cell. A real layer has a range of gaps, and boundaries and dirt, and can spread aside to make room. A co-reactant can also change it, as by hydrolysing a silane's remaining ligands. So these numbers don't say whether a real film grows. No barrier in a layer has been checked against a measurement. Forty cases on layers were searched again, from another seed and with twice the effort. In r²SCAN+rVV10, 76 bound states moved by 0.06 eV on average (5% of the binding), and three were lower by 0.2 to 0.9 eV. 126 reactions' tops moved by 0.15 eV (13% of their mean distance from the gas's level): 12 were lower by 0.2 to 1.3 eV, and 14 higher by 0.2 to 1.0. So the fastest rate at 250 °C moved over a hundredfold on 17 of 75 faces. Both searches share their potentials and their rules for sites, and can miss the same path. These are calculated steps on ideal slabs, and no forecast of whether or where a film grows, even where the methods agree. A rule that we built on such steps called 22 of 50 published cases of selective deposition rightly (44%), where always saying “no selectivity” gets 25."], "members": [{"member": "AcOH [acetic acid]", "note": "[C₂H₃O₂]* + Ru(acac)₂(CO)₂ → [C₂H₃O₂]Ru(acac)₂(CO)* + CO, where the inhibitor's group is in square brackets.", "r²SCAN+rVV10": 1.04, "rev-vdW-DF2": 1.19, "optB88-vdW": 0.72, "HSE06-D3(BJ)": 1.01}, {"member": "Hacac [acetylacetone (enol)]", "note": "[C₅H₇O₂]* + Ru(acac)₂(CO)₂ → [C₅H₇O₂]Ru(acac)₂(CO)* + CO, where the inhibitor's group is in square brackets.", "r²SCAN+rVV10": 1.41, "rev-vdW-DF2": 1.52, "optB88-vdW": 1.07, "HSE06-D3(BJ)": 1.39, "ωB97M-V": 0.98}], "agreement": {"margin": 0.1, "all methods": {"on_each_member's_sign": {"agree": 2, "disagree": 0}, "on_each_pair's_order": {"agree": 1, "disagree": 0}}, "rev-vdW-DF2 against r²SCAN+rVV10": {"on_each_member's_sign": {"agree": 2, "disagree": 0}, "on_each_pair's_order": {"agree": 1, "disagree": 0}, "mean_difference": 0.13, "mean_absolute_difference_as_percent_of_the_mean_size": 10.6, "mean_absolute_difference_in_changes_between_members_as_percent_of_their_mean_size": 10.8}, "optB88-vdW against r²SCAN+rVV10": {"on_each_member's_sign": {"agree": 2, "disagree": 0}, "on_each_pair's_order": {"agree": 1, "disagree": 0}, "mean_difference": -0.33, "mean_absolute_difference_as_percent_of_the_mean_size": 26.9, "mean_absolute_difference_in_changes_between_members_as_percent_of_their_mean_size": 5.4}, "HSE06-D3(BJ) against r²SCAN+rVV10": {"on_each_member's_sign": {"agree": 2, "disagree": 0}, "on_each_pair's_order": {"agree": 1, "disagree": 0}, "mean_difference": -0.025, "mean_absolute_difference_as_percent_of_the_mean_size": 2.0, "mean_absolute_difference_in_changes_between_members_as_percent_of_their_mean_size": 2.7}}}]}